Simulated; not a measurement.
{"formula": "Y4PtGa12", "space_group": "Im-3m", "property": "relaxed structure and formation energy", "method": {"name": "r²SCAN", "program": "dft", "known_error": "On alloys and other crystals with few anions or none in our tests, it missed measured formation enthalpies by 0.05 eV per atom and volumes by 1.5% on average. Its competing phases and elements may have used one too. Put on one zero, their energies agreed within 0.13 meV per atom in nine of ten, but about one magnetic run in fifty ended in another state."}, "notes": ["A learned potential took the relaxation's first steps, and DFT finished it. No distortion of lower symmetry was looked for, except any that an order of spins or orbitals brings, so the crystal may be unstable against one.", "The values with spin–orbit coupling rest on a further run, with no atom moved. All the others leave it out.", "The hull is built from a list of measured and predicted phases of these elements, in the same method. Most of those were relaxed by a learned potential and then loosely by DFT, which in a few left the potential's cell as it was.", "In our tests the cohesive energies of 22 transition metals missed by 0.4 eV per atom on average, and a compound carries its elements' errors in proportion.", "The states at the Fermi level are averaged over about 0.1 eV.", "A label such as Ga1 counts that element's sites, in the structure's order.", "The formation energy is relative to hcp Y (ferromagnetic in r²SCAN, unlike the real metal; the moments lower it by about 40 meV per atom), fcc Pt and α-Ga.", "Our list of phases has no other structure of this formula, so none was compared."], "structure": {"cell": {"a": 8.573}, "sites": [["Y", "8c", 0.25, 0.25, 0.25], ["Pt", "2a", 0, 0, 0], ["Ga", "12d", 0.25, 0, 0.5], ["Ga", "12e", 0.2982, 0, 0]], "relaxed_in": "r²SCAN", "before_relaxation": {"source": "a calculated one from the Materials Project", "space_group": "Im-3m", "cell": {"a": 8.574}, "sites": [["Y", "8c", 0.25, 0.25, 0.25], ["Pt", "2a", 0, 0, 0], ["Ga", "12d", 0.25, 0, 0.5], ["Ga", "12e", 0.298, 0, 0]]}}, "values": {"formation_energy_eV_per_atom": -0.672, "energy_above_hull_meV_per_atom": 0, "cohesive_energy_eV_per_atom": 3.98, "band_gap_eV": 0.0, "states_at_fermi_level_per_eV_per_atom": 0.19, "unenhanced_sommerfeld_coefficient_mJ_per_K2_per_mol_of_atoms": 0.45, "density_g_per_cm3": 7.31, "volume_Å3_per_atom": 18.53, "magnetic_order": "none", "formation_energy_with_spin_orbit_eV_per_atom": -0.669, "band_gap_with_spin_orbit_eV": 0.0, "states_at_fermi_level_with_spin_orbit_per_eV_per_atom": 0.19, "dimensions_of_bonding": 3, "is_polar": false, "nearest_neighbours_Å": {"Pt–Ga": 2.56, "Ga–Ga": 2.75, "Y–Ga": 3.03}, "neighbours": {"Y": "12 Ga (6 at 3.03 and 6 at 3.06 Å) [cuboctahedron]", "Pt": "6 Ga at 2.56 Å [octahedron]", "Ga1": "8 Ga (4 at 2.75 and 4 at 3.03 Å) and 4 Y at 3.03 Å [cuboctahedron]", "Ga2": "1 Pt at 2.56 Å, 4 Ga at 2.75 Å and 4 Y at 3.06 Å"}, "shortest_distances_of_other_pairs_Å": {"Y–Pt": 3.71}, "lowest_mixture_of_other_formulas": [{"formula": "Y2Ga5", "space_group": "C2/m", "share_of_atoms": 0.549, "formation_energy_eV_per_atom": -0.669, "structure_is_by_analogy": true}, {"formula": "Y4Pt3Ga16", "space_group": "P4/mmm", "share_of_atoms": 0.451, "formation_energy_eV_per_atom": -0.674, "structure_is_from": "Alexandria"}], "energy_above_that_mixture_meV_per_atom": 0}, "notes_on_the_results": {"notes": ["The relaxed crystal is itself among the listed phases, one from the Materials Project, and the Materials Project or the COD lists a sample in its space group.", "No moments survive from a start with parallel spins."]}, "run_times": {"relaxation_and_ground_state": ["r²SCAN single point, 4 runs (17 atoms): from 9 s (5×5×5 k-mesh, light settings) to 14 s (5×5×5 k-mesh, spin-polarised, light settings) on 4 vCPUs (AMD EPYC), summing to 50 s.", "r²SCAN relaxation (17 atoms, 5×5×5 k-mesh, 4 steps): 7 s on 16 vCPUs (AMD EPYC).", "r²SCAN single point with band energies (17 atoms, 6×6×6 k-mesh, bands at 47 k-points): 11 s on 16 vCPUs (AMD EPYC).", "r²SCAN single point with density of states (17 atoms, 4×4×4 k-mesh, 8×8×8 k-mesh for the density of states): 14 s on 4 vCPUs (AMD EPYC).", "r²SCAN+SOC single point with density of states (17 atoms, 4×4×4 k-mesh, 8×8×8 k-mesh for the density of states): 15 s on 16 vCPUs (AMD EPYC).", "Together these used 13 vCPU-minutes."]}}